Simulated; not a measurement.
{"formula": "Ag4IBr3", "space_group": "Pmn2_1", "property": "orbital make-up of the electronic states", "method": {"name": "r²SCAN+rVV10, with Löwdin's projections of the states", "program": "our DFT code", "known_error": "In our tests on 61 crystals, our DFT code and VASP agreed within 0.05 eV on a centre and 1 point on a share nine times in ten, but another choice of orbitals often changes a share by 10 to 60% of itself, and typically moves a centre by 0.1 eV, or by 0.3 for an early metal's d and 0.7 for a metal's p."}, "notes": ["Our DFT code projects the states on free atoms' orbitals, made orthogonal by Löwdin's method, and our own script averages over energy, so counts and shares are approximate.", "A shell's centre is the mean energy of the middle 80% of its filled states, over all its element's atoms, and its marks are the means around their 10% and 90% points. Its count includes its share of the bonds, so a formally empty shell has one too.", "Energies are from the valence-band top, and states are counted down to −12 eV, or −17 for I 5p and Br 4p. A shell may have gaps between its marks, so its centre is a mean and needn't be a level. Weight in a distant band can pull a mark far out, and the centre too.", "The shares of the highest filled and the lowest empty state are means over any states that are degenerate with them. Those within 0.3 eV can differ, since a flatter band nearby can outweigh that state.", "These states are calculated without spin–orbit coupling, which would split Br 4p and I 5p.", "The remaining notes are on the crystal's structure and ground state.", "r²SCAN+rVV10 puts Cu's and Ag's filled d levels too high, so such a compound's gap is typically 1 to 2 eV too narrow, and can close."], "caution": "Some of these results are doubtful; see the notes after them.", "values": {"filled_shells": {"Ag 4d": {"electrons_per_atom": 9.9, "centre_eV": -2.64, "lower_mark_eV": -4.1, "upper_mark_eV": -1.1}, "I 5p": {"electrons_per_atom": 5.4, "centre_eV": -2.53, "lower_mark_eV": -4.1, "upper_mark_eV": -0.5}, "Br 4p": {"electrons_per_atom": 5.6, "centre_eV": -3.07, "lower_mark_eV": -4.4, "upper_mark_eV": -0.8}}, "shares_within_0.3_eV_of_the_valence_band_top_percent": {"Ag 4d": 40, "Br 4p": 38, "I 5p": 21, "the rest": 1}, "shares_within_0.3_eV_of_the_conduction_band_bottom_percent": {"Br 4p": 4, "I 5p": 2, "Ag 4d": 1, "the rest": 93}, "shares_of_the_highest_filled_state_percent": {"Ag 4d": 40, "Br 4p": 39, "I 5p": 20}, "shares_of_the_lowest_empty_state_percent": {"the rest": 100}}, "structure": {"cell": {"a": 8.849, "b": 7.736, "c": 7.192}, "sites": [["Ag", "2a", 0, 0.1584, 0], ["Ag", "2a", 0, 0.8058, 0.4824], ["Ag", "4b", 0.2496, 0.6738, 0.9719], ["I", "2a", 0, 0.1496, 0.6078], ["Br", "2a", 0, 0.8274, 0.1071], ["Br", "4b", 0.2446, 0.345, 0.0996]], "relaxed_in": "r²SCAN+rVV10", "starting_structure": "a calculated one from the Alexandria database"}, "ground_state": {"method": "r²SCAN+rVV10", "program": "our DFT code", "energy_above_hull_meV_per_atom": 61, "magnetic_order": "none"}, "notes_on_the_results": {"notes": ["The rest of the states lies in shells that aren't named, such as most elements' outer s, or in no orbital, as between the atoms. At the conduction-band bottom it is so large that the named shells are a poor description. Most metals' empty p shells aren't projected on, so their neighbours' counts and shares take in part of that weight."]}, "run_times": {"this_property": ["Our DFT code, r²SCAN+rVV10 single point with density of states (16 atoms, 48 k-points, 392-point k-mesh for the density of states): 2.2 min on 16 vCPUs (Intel Xeon)."]}}